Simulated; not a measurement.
{"material": "Ag(001) on Hf-ended SrHfO₃(010) (orthorhombic perovskite structure)", "family": "metal films on oxides and halides", "design": {"metal": "Ag(001)", "substrate": "SrHfO3(010):Hf"}, "interface": "Ag(001) on Hf-ended SrHfO₃(010) (orthorhombic perovskite structure)", "metal_structure": "fcc", "model": "A clean film on a clean face, at 0 K. It is strained to a common cell with at least six of its atoms to a layer, and never to a smaller one or a multiple of that, even where the two lattices match, so it usually meets the face at many different sites. The work of adhesion is the work to part them, or twice the metal's surface energy if that is less. The contact angle follows from it by the Young–Dupré equation.", "method": "r²SCAN+rVV10 with PAW at 450 eV, in the DFT code. The learned potential PET-MAD searched for the face's reconstruction and the film's placing, and DFT relaxed the lowest that it found, with the ceramic's lower half held and the film's outer layers rigid. There is no dipole correction. Each material's crystal and surface energy, and an insulator's band edges, were calculated once beforehand, and aren't among this design's timed runs.", "check_against_measurements": {"summary": "The work of adhesion was compared with published wetting, mostly read at second hand (Harding 1970, Ogino 1973, Li 1992, Gladkikh 2015, and others). Nearly all is of liquid drops, whose works were divided by 0.78, the median ratio of the liquids' measured tensions to the calculated surface energies. On 46 pairs, changes were 0.73 J/m² off, against 0.84 for predicting none, but changes of substrate alone were no better than predicting none, and Fe, Co and Ni on silica came out about 1 J/m² too low. So the least change is supported only for a change of metal. A single contact angle, fitted to all pairs, does better, at 0.60. Pairs that reacted in the laboratory were left out, though some are allowed here, such as Ti on MgO. The angle was not scored, and the height and the barrier are unchecked. Three pairs that were found later, on Y₂O₃ and BaTiO₃, were missed by 0.4 to 0.6 J/m², and leave those figures nearly as they are. Only 16 of the listed crystals were compared, so the rest are unchecked, as are films of Sb, Bi and compounds.", "properties": {"work of adhesion": {"bar": "missed, with an error in a change of 0.73 J/m² where at most 0.45 was allowed, and 73% of signs right where 80% were needed", "least_change_taken_as_resolved": "0.8 J/m²"}}, "failed": {"a work of adhesion's change between two substrates": "an error in a change of 0.68 J/m², against a bar of 0.45 and 0.60 for predicting no change"}}, "known_limit": "The work to part is the strained film's, while the metal's surface energy is the unstrained one. The contact angle, the cap on the work of adhesion and any interface energy therefore mix the two, and may be biased where the strain changes the film's area by over 5%, as it does in this cell. The size of that bias wasn't calculated.", "warnings": ["This face's ending names its highest atoms, or an ionic crystal's highest cation, which needn't make up its whole outer plane."], "caution": "Some of these results are doubtful; see the notes after them.", "work_of_adhesion_J_per_m2": 1.0, "work_to_part_J_per_m2": 1.0, "work_to_part_before_sides_relax_J_per_m2": 1.11, "work_to_part_by_PET_MAD_J_per_m2": 0.6, "given_back_as_sides_relax_J_per_m2": {"film": 0.02, "ceramic": 0.09}, "contact_angle_degrees": 103, "metal_surface_energy_J_per_m2": 1.29, "ceramic_surface_energy_mean_of_both_faces_J_per_m2": 1.52, "first_layer_above_highest_ceramic_atom_angstrom": 2.34, "first_layer_to_nearest_ceramic_atom": {"Ag–Sr": {"least_angstrom": 4.33, "mean_angstrom": 4.83, "film_atoms": 9, "film_atoms_near_the_least": 4, "near_means_within_angstrom": 0.35}, "Ag–O": {"least_angstrom": 2.36, "mean_angstrom": 2.86, "film_atoms": 9, "film_atoms_near_the_least": 4, "near_means_within_angstrom": 0.35}, "Ag–Hf": {"least_angstrom": 2.98, "mean_angstrom": 3.23, "film_atoms": 9, "film_atoms_near_the_least": 6, "near_means_within_angstrom": 0.35}}, "in_the_top_angstrom_of_a_cell_of_the_bare_face": "4 O and 2 Hf", "area_angstrom2": 66.5, "film_principal_strains": [-0.0543, -0.0588], "angle_as_laid_between_film_shortest_in_plane_bond_and_face_shortest_repeat_degrees": 44.9, "k_mesh": [3, 3, 1], "electron_barrier_with_HSE06_edges_eV": 2.56, "ceramic_HSE06_gap_on_its_mesh_eV": 5.88, "barrier_range_over_the_middle_atoms_eV": 0.4, "barrier_definition": "The bulk's HSE06 conduction edge, lined up on the electrostatic potential at the slab's middle atoms, less the slab's r²SCAN+rVV10 Fermi level. The range is the span of those atoms' line-ups. That span is between single sites of a thin, relaxed slab, and isn't the mean's error. In 173 test designs the innermost atoms alone moved the mean by at most about 0.25 eV.", "bulk_HSE06_and_r2SCAN_edges_seconds_on_16_CPUs": 79, "crystals": ["SrHfO₃ is indexed in Pnma, with a = 5.781 Å, b = 8.139 Å, c = 5.754 Å, as DFT relaxed it. It started from the Materials Project's entry mp-3378, which PET-MAD relaxed first."], "structure_relaxed_by_PET_MAD": {"cell_angstrom": [[5.754, 5.781, 0.0], [-5.754, 5.781, 0.0], [0.0, 0.0, 26.47]], "elements": ["Sr", "Sr", "Sr", "Sr", "O", "O", "O", "O", "O", "O", "O", "O", "Hf", "Hf", "Hf", "Hf", "O", "O", "O", "O", "Sr", "Sr", "Sr", "Sr", "O", "O", "O", "O", "O", "O", "O", "O", "Hf", "Hf", "Hf", "Hf", "O", "O", "O", "O", "Ag", "Ag", "Ag", "Ag", "Ag", "Ag", "Ag", "Ag", "Ag", "Ag", "Ag", "Ag", "Ag", "Ag", "Ag", "Ag", "Ag", "Ag", "Ag", "Ag", "Ag", "Ag", "Ag", "Ag", "Ag", "Ag", "Ag", "Ag", "Ag", "Ag", "Ag", "Ag", "Ag", "Ag", "Ag", "Ag"], "positions_angstrom": [[-0.099, 5.559, 5.641], [-0.099, 11.34, 5.641], [-2.777, 8.449, 5.642], [2.976, 8.449, 5.642], [-0.382, 8.822, 5.5], [-0.382, 3.041, 5.5], [-2.494, 5.931, 5.5], [3.26, 5.931, 5.5], [1.665, 4.096, 7.228], [1.665, 9.878, 7.228], [-4.542, 6.987, 7.228], [1.212, 6.987, 7.228], [-2.884, 5.756, 7.483], [2.87, 5.756, 7.483], [0.007, 2.865, 7.483], [0.007, 8.646, 7.483], [-1.251, 10.305, 7.822], [-1.251, 4.524, 7.822], [-1.626, 7.414, 7.822], [4.128, 7.414, 7.822], [2.902, 2.965, 9.668], [-2.825, 3.012, 9.656], [-0.076, 5.869, 9.657], [-0.014, 0.104, 9.671], [2.448, 5.718, 9.576], [-3.224, 5.746, 9.592], [0.376, 2.864, 9.596], [0.393, 8.56, 9.571], [-1.522, 7.295, 11.31], [-1.515, 1.509, 11.226], [4.384, 4.396, 11.209], [-1.364, 4.404, 11.287], [0.013, 2.897, 11.566], [0.018, 8.68, 11.516], [-2.918, 5.785, 11.581], [2.86, 5.791, 11.511], [1.307, 1.322, 11.782], [1.338, 7.114, 11.865], [1.575, 4.203, 11.839], [-4.226, 4.22, 11.731], [1.193, 12.8, 14.429], [3.071, 10.835, 14.672], [-0.822, 14.637, 14.648], [0.349, 9.932, 14.283], [2.148, 7.873, 14.102], [-1.568, 11.845, 14.304], [3.987, 13.694, 14.198], [5.738, 11.629, 14.053], [2.045, 15.628, 14.168], [1.228, 14.733, 16.698], [3.128, 12.818, 16.739], [5.052, 10.873, 16.741], [-0.818, 12.727, 16.8], [1.086, 10.81, 16.779], [2.917, 8.786, 16.693], [-1.723, 9.844, 16.368], [0.181, 7.891, 16.336], [2.089, 5.971, 16.338], [1.134, 12.749, 18.932], [3.052, 10.822, 18.932], [-0.784, 14.676, 18.932], [-0.784, 10.822, 18.932], [1.134, 8.895, 18.932], [-2.702, 12.749, 18.932], [3.052, 14.676, 18.932], [4.97, 12.749, 18.932], [1.134, 16.603, 18.932], [1.134, 14.676, 20.97], [3.052, 12.749, 20.97], [4.97, 10.822, 20.97], [-0.784, 12.749, 20.97], [1.134, 10.822, 20.97], [3.052, 8.895, 20.97], [-2.702, 10.822, 20.97], [-0.784, 8.895, 20.97], [1.134, 6.968, 20.97]]}, "structure_relaxed_by_DFT": {"cell_angstrom": [[5.754, 5.781, 0.0], [-5.754, 5.781, 0.0], [0.0, 0.0, 26.47]], "elements": ["Sr", "Sr", "Sr", "Sr", "O", "O", "O", "O", "O", "O", "O", "O", "Hf", "Hf", "Hf", "Hf", "O", "O", "O", "O", "Sr", "Sr", "Sr", "Sr", "O", "O", "O", "O", "O", "O", "O", "O", "Hf", "Hf", "Hf", "Hf", "O", "O", "O", "O", "Ag", "Ag", "Ag", "Ag", "Ag", "Ag", "Ag", "Ag", "Ag", "Ag", "Ag", "Ag", "Ag", "Ag", "Ag", "Ag", "Ag", "Ag", "Ag", "Ag", "Ag", "Ag", "Ag", "Ag", "Ag", "Ag", "Ag", "Ag", "Ag", "Ag", "Ag", "Ag", "Ag", "Ag", "Ag", "Ag"], "positions_angstrom": [[-0.099, 5.559, 5.641], [-0.099, 11.34, 5.641], [-2.777, 8.449, 5.642], [2.976, 8.449, 5.642], [-0.382, 8.822, 5.5], [-0.382, 3.041, 5.5], [-2.494, 5.931, 5.5], [3.26, 5.931, 5.5], [1.665, 4.096, 7.228], [1.665, 9.878, 7.228], [-4.542, 6.987, 7.228], [1.212, 6.987, 7.228], [-2.884, 5.756, 7.483], [2.87, 5.756, 7.483], [0.007, 2.865, 7.483], [0.007, 8.646, 7.483], [-1.251, 10.305, 7.822], [-1.251, 4.524, 7.822], [-1.626, 7.414, 7.822], [4.128, 7.414, 7.822], [2.874, 2.96, 9.657], [-2.831, 3.004, 9.626], [-0.075, 5.862, 9.646], [-0.029, 0.115, 9.65], [2.434, 5.755, 9.563], [-3.257, 5.738, 9.586], [0.363, 2.867, 9.585], [0.407, 8.571, 9.567], [-1.53, 7.289, 11.311], [-1.523, 1.509, 11.218], [4.356, 4.392, 11.173], [-1.397, 4.4, 11.252], [-0.014, 2.9, 11.558], [-0.007, 8.683, 11.498], [-2.929, 5.78, 11.568], [2.852, 5.798, 11.498], [1.318, 1.352, 11.761], [1.325, 7.125, 11.874], [1.53, 4.238, 11.789], [-4.274, 4.246, 11.801], [1.215, 12.811, 14.325], [3.121, 10.864, 14.545], [-0.764, 14.677, 14.536], [0.354, 9.982, 14.155], [2.204, 7.968, 14.033], [-1.569, 11.89, 14.207], [4.045, 13.674, 14.088], [5.853, 11.662, 13.974], [2.116, 15.614, 14.072], [1.243, 14.77, 16.57], [3.128, 12.838, 16.589], [5.076, 10.917, 16.597], [-0.76, 12.753, 16.65], [1.126, 10.822, 16.621], [2.992, 8.835, 16.585], [-1.697, 9.864, 16.224], [0.229, 7.941, 16.211], [2.128, 6.009, 16.225], [1.157, 12.772, 18.753], [3.074, 10.845, 18.753], [-0.761, 14.699, 18.753], [-0.761, 10.845, 18.753], [1.157, 8.918, 18.753], [-2.679, 12.772, 18.753], [3.074, 14.699, 18.753], [4.992, 12.772, 18.753], [1.157, 16.626, 18.753], [1.157, 14.699, 20.79], [3.074, 12.772, 20.79], [4.992, 10.845, 20.79], [-0.761, 12.772, 20.79], [1.157, 10.845, 20.79], [3.074, 8.918, 20.79], [-2.679, 10.845, 20.79], [-0.761, 8.918, 20.79], [1.157, 6.991, 20.79]]}, "notes_on_the_results": {"warnings": ["The first layer's atoms have moved sideways against one another by 0.7 Å in rms, so that layer has turned or rearranged under the rest of the film, and the results are for that structure. In PET-MAD this placing takes 0.60 J/m² to part, against a median of 0.57 for all 16."]}, "run_times": ["search of a film's placings with PET-MAD (76 atoms): 67 s on 16 vCPUs (AMD EPYC).", "r²SCAN+rVV10 relaxation of a slab, 5 runs (36 to 76 atoms): 46 to 269 s each on 16 vCPUs (AMD EPYC).", "r²SCAN+rVV10 levels of a slab (76 atoms): 73 s on 16 vCPUs (AMD EPYC)."]}